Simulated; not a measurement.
{"formula": "TmAgSe2", "space_group": "P2_12_12_1", "property": "core-level shift in X-ray photoemission", "of": {"line": "Se 3d", "reference": "2H-NbSe₂, in space group 194"}, "method": {"name": "r²SCAN without spin–orbit coupling, with a core electron taken out of one atom in a supercell of 64 atoms, and the valence electrons relaxed (ΔSCF). Our own script subtracts the reference crystal's result", "program": "VASP 6.6.1, with our DFT code and pydefect 0.10.1 for a charged supercell's images", "known_error": "In our tests on 31 lines of mostly covalent crystals with a gap and no oxygen or halogen, it missed the measured shifts by 0.3 eV on average, usually too high, and by about 0.9 in diamond, AlN and ZnS, while in ionic oxides most shifts were about 1 eV too high."}, "notes": ["The hole leaves the supercell charged. The screening part includes a correction of +0.23 eV for its periodic images, with the electrons' permittivity of 7.2 to 7.9 that our DFT code gives in r²SCAN.", "Counted from the valence band's top, as the known error's measurements of such crystals are too, a shift tells as much of that top as of the atom's charge. Counted from the Fermi level, as most spectra are, the line would lie higher by up to that top's real distance from the conduction band. The top is r²SCAN's, whose error differs between kinds of state, so a small shift between two crystals with unlike tops may be the functional's.", "The 4f electrons of Tm are held in the core, so the line is counted from a valence band's top that leaves out their levels, though those may be the real crystal's highest filled ones.", "The sites of Se are numbered as the structure lists them, and a value without a site is the mean over its atoms.", "A positive shift is a higher binding energy than the reference's. The initial-state part is from the level's depth in the ground state, and the screening part is positive where the hole is screened less well than in the reference. Satellites, vibrations and surfaces are left out.", "The level's depth is from the crystal's own cell, and the screening part from two runs of the supercell with the same settings, with the hole and without. There the hole's atom is a species of its own, and the others may have softer PAW files.", "The reference was calculated at its measured structure.", "The remaining notes are on the crystal's structure and ground state.", "Tm is calculated as trivalent, with its 4f electrons held in the core, so their moment and levels are left out. Its PAW file is pslibrary's, regenerated with an added f projector that was set by agreement with VASP.", "Tm's empty 4f level may really lie below the conduction band, and narrow the gap.", "r²SCAN puts Cu's and Ag's filled d levels too high, so such a compound's gap is typically 0.6 to 1.1 eV too narrow, and can close."], "structure": {"cell": {"a": 4.169, "b": 6.803, "c": 13.614}, "sites": [["Ag", "4a", 0.0122, 0.208, 0.3761], ["Tm", "4a", 0.2275, 0.7098, 0.3715], ["Se", "4a", 0.2271, 0.585, 0.7258], ["Se", "4a", 0.2324, 0.9846, 0.5276]], "relaxed_in": "r²SCAN", "starting_structure": "a calculated one from the Materials Project"}, "values": {"binding_energy_from_the_valence_band_top_eV": 53.51, "binding_energy_shift_eV": 0.41, "initial_state_part_eV": -0.29, "screening_part_eV": 0.7, "binding_energy_from_the_valence_band_top_by_site_eV": {"Se1": 53.53, "Se2": 53.48}, "binding_energy_shift_by_site_eV": {"Se1": 0.43, "Se2": 0.38}, "initial_state_part_by_site_eV": {"Se1": -0.25, "Se2": -0.32}, "screening_part_by_site_eV": {"Se1": 0.69, "Se2": 0.71}, "counted_from": "the valence band's top", "reference_counted_from": "the Fermi level"}, "ground_state": {"method": "r²SCAN", "program": "our DFT code", "energy_above_hull_meV_per_atom": 5, "magnetic_order_without_4f_moments": "none"}, "notes_on_the_results": {"notes": ["The remaining notes are on the crystal's structure and ground state.", "The crystal lies 5 meV per atom above another structure of this formula, one built by analogy with a form of TmAgTe₂, in space group P-42_1m."]}, "run_times": {"this_property": ["Our DFT code, r²SCAN DFPT permittivity and Born charges with their ground state (16 atoms, 60 k-points, 960-point k-mesh for the field's response in a reduced basis): 9.0 min on 16 vCPUs (AMD EPYC).", "pydefect, image-charge correction: 2 s on 4 vCPUs (AMD EPYC).", "Its runs, timed or not, include those on its reference."]}}